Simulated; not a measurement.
{"formula": "BaTe3", "space_group": "P-42_1m", "property": "dielectric response", "method": {"name": "r²SCAN perturbation theory for the field, and r²SCAN+rVV10 finite displacements for the vibrations, at 0 K", "program": "dft", "known_error": "In our tests against measurements, in r²SCAN, electronic permittivities of main-group and closed-shell compounds were typically 4% too high (65 crystals), and static ones from 20 to 40 were 16% off (20, mostly measured at room temperature)."}, "notes": ["In our tests on crystals that have gaps under 1.5 eV and no Pb or Bi, the electronic permittivity was up to 40% off.", "The indices and the reflectance, at normal incidence, hold well below the gap and above the vibrations, and the polarisability is by Clausius and Mossotti's relation. A single permittivity is a mean over directions, and the single index and the reflectance follow from the mean electronic permittivity. The principal indices are listed lowest first, and the birefringence is their spread.", "Tensors have x along a and y in the plane of a and b, and a Born tensor is that of the atom at its site's listed position, with a row for each direction of the field. An element's sites are numbered in the structure's order.", "The listed frequencies are harmonic, at Γ and transverse, with each degenerate set given once. Stability away from Γ wasn't calculated.", "The static permittivity is for a cell that keeps its shape, so it leaves out any part from a piezoelectric strain.", "The values leave out spin–orbit coupling.", "The remaining notes are on the crystal's structure and ground state.", "Without spin–orbit coupling, a narrow gap in r²SCAN+rVV10 of a compound of Sb, Te, Hg or Tl can be too wide as well as too narrow."], "caution": "Some of these results are doubtful; see the notes after them.", "structure": {"cell": {"a": 7.967, "c": 4.415}, "sites": [["Ba", "2a", 0, 0, 0], ["Te", "2c", 0, 0.5, 0.1175], ["Te", "4e", 0.2001, 0.7001, 0.4961]], "relaxed_in": "r²SCAN+rVV10", "starting_structure": "a calculated one from the Materials Project"}, "values": {"static_permittivity": 21.4, "electronic_permittivity": 11.3, "ionic_permittivity": 10.1, "refractive_index": 3.35, "principal_refractive_indices": [3.25, 3.25, 3.554], "birefringence": 0.303, "reflectance_below_the_gap": 0.292, "electronic_polarisability_Å3_per_formula_unit": 25.9, "static_permittivity_tensor": [[19.9, 0, 0], [0, 19.9, 0], [0, 0, 24.4]], "electronic_permittivity_tensor": [[10.6, 0, 0], [0, 10.6, 0], [0, 0, 12.6]], "born_charges_e": [{"site": "Ba", "mean": 3.17, "tensor": [[3.28, 0.78, 0], [-0.78, 3.28, 0], [0, 0, 2.95]]}, {"site": "Te1", "mean": 0.75, "tensor": [[-0.53, 1.81, 0], [1.81, -0.53, 0], [0, 0, 3.31]]}, {"site": "Te2", "mean": -1.96, "tensor": [[-1.37, 0.4, 0.44], [0.4, -1.37, 0.44], [0.03, 0.03, -3.13]]}], "infrared_active_frequencies_cm-1": [47, 62, 67, 77, 84, 84, 102, 150, 166], "permittivity_that_each_adds": [0.16, 3.99, 0.28, 0.7, 3.08, 0.21, 1.14, 0.55, 0.03], "other_optical_frequencies_cm-1": [43, 64, 66, 80, 97, 144], "highest_polar_longitudinal_frequency_cm-1": 167}, "ground_state": {"method": "r²SCAN+rVV10", "program": "dft", "energy_above_hull_meV_per_atom": 0, "magnetic_order": "none"}, "notes_on_the_results": {"notes": ["The least direct gap is only 1.17 eV in r²SCAN, whose gaps are usually too narrow, so the electronic permittivity and the figures that follow from it may be too large. In our tests r²SCAN's ε∞ was 7% above measurement in GaAs, but 29% in Cu₂O, whose band edge has d states.", "Of the 10.1 that the ions add to the mean permittivity, 3.99 comes from the vibration at 62 cm⁻¹ (kinetic energy 63% Ba and 37% Te), 3.08 from that at 84 cm⁻¹ (58% Te and 42% Ba) and 1.14 from that at 102 cm⁻¹ (79% Te and 21% Ba). The lowest vibration that adds 0.1 or more is at 47 cm⁻¹ (61% Te and 39% Ba), and adds 0.16. The polar vibrations' mean frequency, weighted by what each adds and taken over inverse squares, is 73 cm⁻¹.", "The lowest optical vibration's kinetic energy is 100% Te, and the highest one's 99% Te."]}, "run_times": {"this_property": ["r²SCAN+rVV10 finite-difference Γ-point phonons with their ground state (8 atoms, 80 k-points): 48 s on 16 vCPUs (AMD EPYC).", "r²SCAN DFPT permittivity and Born charges with their ground state (8 atoms, 80 k-points, further k-points of its own for the field's response): 21 s on 16 vCPUs (AMD EPYC).", "Together these used 18 vCPU-minutes."]}}